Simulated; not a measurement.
{"formula": "Ag3Bi", "space_group": "Pmmn", "property": "band gap", "method": {"name": "HSE06, without phonons or spin–orbit coupling, but for the values that name the coupling", "program": "dft", "known_error": "In our tests HSE06 closed several narrow gaps, of up to 0.3 eV, and an optical one of 0.75 eV. A zero can also be false where the real crystal has a lower symmetry."}, "caution": "The crystal's structure or ground state is in some doubt; see the notes after the results.", "structure": {"origin_choice": 2, "cell": {"a": 4.784, "b": 6.071, "c": 5.685}, "sites": [["Ag", "2a", 0.25, 0.25, 0.212], ["Ag", "4e", 0.25, 0.5014, 0.6453], ["Bi", "2b", 0.25, 0.75, 0.1483]], "relaxed_in": "r²SCAN", "starting_structure": "a calculated one from the Alexandria database"}, "values": {"band_gap_eV": 0.0, "band_gap_with_spin_orbit_eV": 0.0}, "ground_state": {"method": "r²SCAN", "program": "dft", "energy_above_hull_meV_per_atom": 78, "band_gap_eV": 0.0, "band_gap_with_spin_orbit_eV": 0.0, "magnetic_order": "none"}, "notes_on_the_results": {"notes": ["When HSE06 is made self-consistent with spin–orbit coupling, there is still no gap.", "The remaining notes are on the crystal's structure and ground state.", "Learned potentials relaxed some other structures of this formula and put them higher, and DFT didn't calculate them, so one may still be lower."]}, "run_times": {"this_property": ["HSE06 single point with band energies (8 atoms, 108 k-points, bands at 12 k-points): 23 s on 16 vCPUs (AMD EPYC).", "r²SCAN+SOC single point with band energies (8 atoms, 160 k-points, with a search for the band edges over many further k-points): 15 s on 16 vCPUs (AMD EPYC).", "HSE06+SOC single point with band energies (8 atoms, 108 k-points, bands at 4 k-points): 3.0 min on 32 vCPUs (Intel Xeon).", "Together these used 1.7 vCPU-hours."]}}